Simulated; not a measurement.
{"formula": "Rh8In", "space_group": "I4/mmm", "property": "orbital make-up of the electronic states", "method": {"name": "r²SCAN, with Löwdin's projections of the states", "program": "our DFT code", "known_error": "In our tests on 61 crystals, our DFT code and VASP agreed within 0.05 eV on a centre and 1 point on a share nine times in ten, but another choice of orbitals often changes a share by 10 to 60% of itself, and typically moves a centre by 0.1 eV, or by 0.3 for an early metal's d and 0.7 for a metal's p."}, "notes": ["Our DFT code projects the states on free atoms' orbitals, made orthogonal by Löwdin's method, and our own script averages over energy, so counts and shares are approximate.", "A shell's centre is the mean energy of the middle 80% of its filled states, over all its element's atoms, and its marks are the means around their 10% and 90% points. Its count includes its share of the bonds, so a formally empty shell has one too.", "Energies are from the Fermi level, and states are counted down to −12 eV, or −17 for In 5s and In 5p. A shell may have gaps between its marks, so its centre is a mean and needn't be a level. Weight in a distant band can pull a mark far out, and the centre too.", "Densities of states are of both spins, and are converged to about 5%, except beside narrow peaks and in dips. Those at the Fermi level are averaged over about 0.1 eV, so beside a steep edge they take in its tail.", "The rest of the states lies in shells that aren't named, such as most elements' outer s, or in no orbital, as between the atoms. Most metals' empty p shells aren't projected on, so their neighbours' counts and shares take in part of that weight.", "These states are calculated without spin–orbit coupling, which would split In 5p."], "caution": "The crystal's structure or ground state is in some doubt; see the notes after the results.", "values": {"filled_shells": {"Rh 4d": {"electrons_per_atom": 8.2, "centre_eV": -2.87, "lower_mark_eV": -5.2, "upper_mark_eV": -0.6}, "In 5s": {"electrons_per_atom": 1.1, "centre_eV": -6.88, "lower_mark_eV": -8.3, "upper_mark_eV": -2.7}, "In 5p": {"electrons_per_atom": 2.2, "centre_eV": -3.81, "lower_mark_eV": -6.0, "upper_mark_eV": -1.2}}, "states_at_the_fermi_level_per_eV_per_atom": 1.38, "mean_states_per_eV_per_atom_in_ranges_from_the_fermi_level": {"−1.5 to 0 eV": 1.27, "−0.3 to 0 eV": 1.36, "0 to 0.3 eV": 1.28, "0 to 1.5 eV": 0.87}, "shares_at_the_fermi_level_percent": {"Rh 4d": 95, "In 5p": 1, "the rest": 4}, "states_at_the_fermi_level_per_eV_per_atom_of_its_element": {"Rh 4d": 1.47, "In 5s": 0.025, "In 5p": 0.14}}, "structure": {"cell": {"a": 8.203, "c": 3.856}, "sites": [["Rh", "8h", 0.3273, 0.3273, 0], ["Rh", "8i", 0.3376, 0, 0], ["In", "2a", 0, 0, 0]], "relaxed_in": "r²SCAN", "starting_structure": "a calculated one from the Open Quantum Materials Database"}, "ground_state": {"method": "r²SCAN", "program": "our DFT code", "energy_above_hull_meV_per_atom": 67, "magnetic_order": "ferromagnetic"}, "notes_on_the_results": {"notes": ["Within 1.5 eV of the Fermi level the density of states, per eV and atom and averaged over about 0.1 eV, is highest (1.45) at +0.40 eV. Within 1.5 eV of the Fermi level it is lowest (0.29) at the upper end of that range.", "The remaining notes are on the crystal's structure and ground state.", "DFT often gives a metal weak moments that the real one lacks, so this one's may not be real.", "The ground state leaves out spin–orbit coupling, which is strong on Rh, and can change or remove the moments, and with them the order and any gap."]}, "run_times": {"this_property": ["Our DFT code, r²SCAN single point with density of states (9 atoms, 10×10×10 k-mesh, 19×19×19 k-mesh for the density of states, spin-polarised): 60 s on 16 vCPUs (AMD EPYC)."]}}